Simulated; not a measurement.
{"conductor": "NbP (TaAs type)", "space_group": "I4_1md (109)", "shape": "a free-standing (100) film", "atoms_in_the_bare_cut's_repeat": "Nb8P8", "cover_on_the_upper_face": "H", "nominal_thickness_nm_at_r²SCAN's_lattice": 0.67, "series": ["The (100) films of NbP (TaAs type), with H on the upper face", "Covers on the 0.67 nm (100) film of NbP (TaAs type)"], "about": "The ballistic conductance counts the channels that are open along the current, with the atoms at rest. It's the most that this perfect periodic structure could pass, with ideal contacts, and isn't a resistivity: a real line conducts far less once it's longer than a mean free path, and roughness can scatter its surface's states most.", "method": "Plane-wave PAW DFT in VASP, in r²SCAN, PBEsol, RPBE and PBEsol+SOC, at 450 eV, with the datasets H, P and Nb_pv, about 13 Å of vacuum and no dipole correction. The structure is r²SCAN's, and in PBEsol and RPBE it's scaled evenly to that method's own bulk volume, without being relaxed again. PBEsol+SOC adds spin–orbit coupling to PBEsol's converged potential, without further self-consistency. The self-consistent run, which gives the work function, has a Gaussian smearing of 0.06 eV, and k-points that span 60 Å or more. In its fixed potential we took the bands and their slopes at 90 k-points in r²SCAN. Our own script then continued each level linearly across its cell of that mesh, found the chemical potential at 300 K, and averaged the number of open channels over the electrons' energies. The bulk's values are calculated likewise, along the same direction, with our tests' finer mesh and shorter step, which may still leave them a few per cent too high. The nominal thickness is that of a layer that holds the conductor's atoms at the bulk's mean volume for an atom. The adsorption energy is over the bare film and half of a molecule of H2, at 0 K and with no zero-point energy, so a negative one binds. 1 fΩ m² is 10⁻¹⁵ Ω m², and one quantum is 77.5 µS.", "structure_found_by": "It's a flat cut through the crystal. It keeps r²SCAN's bulk lattice along its plane, in the shortest repeat. PBEsol relaxed all its atoms, both as cut and from a shaken start with no symmetry. The shaken one ended no lower, to within 6 meV, so r²SCAN then relaxed the other. Longer repeats and other packings weren't searched, so it needn't be the lowest form, and a real film might reconstruct or break up. One H atom in each repeat was then set on the upper face at 6 places in turn, and the whole film was shaken and relaxed in PBEsol. Those ended up to 1.17 eV apart, and r²SCAN relaxed the lowest, in any symmetry that it nearly had and that cost it no energy. Other coverages, other orders and starts beneath the face weren't tried. The cover has one atom in each repeat of the bare film, or 2.6 per nm². It's perfectly ordered, so it changes the bands but scatters nothing. Its atoms lie 3.4 Å apart, in rows that are 11.5 Å apart and run at 0° to [010] and 90° to [001]. r²SCAN's relaxation has 0.1 eV of smearing, and k-points that span 40 Å or more. With those it also tried a start with parallel moments and one with mixed signs. No moment of 0.1 μB stayed that lowers the cell by 3 meV, so the final runs start with no spin.", "tests": "Our sums gave free electrons' exact conductance within 1% in one, two and three dimensions, but they can miscount at a node or a small gap, usually upwards, unless the mesh there is very fine. Several metals' bulk conductances are within about 1% of those that a second code, our DFT code, gave by another method, and CoSi's and CuAl2's within 3%. A finer mesh moved most tested bulks' by at most about 1%. In seven films, of Cu, Ru, Mo, NiAl, MoP, CoSi and NbAs, a cutoff of 600 eV, 5 Å more vacuum, denser k-points or a finer mesh for the bands moved r²SCAN's conductance by at most 1.1%, its excess energy by 0.4% and its work function by 0.03 eV (0.7%). ", "lab_check": "The conductance hasn't been checked against measurements. The work functions missed our check, on 24 clean faces of ten elements, in films of 1.5 nm or more, against Derry, Kern and Worth's recommended values (as arXiv:1902.07811 quotes them). On average r²SCAN's were 0.28 eV (5.9%) off, PBEsol's 0.20 eV (4.2%) and RPBE's 0.41 eV (8.7%), mostly too low, where our mark was 5%. Their changes between faces were 38 to 43% off, against a mark of 35%, though about 89% had the right sign.", "results": {"r²SCAN": {"ballistic_conductance_along": {"[010]": {"in_quanta_of_2e2_over_h_per_nm_of_width": 3.16, "per_area_of_the_cross_section_per_fOhm_m2": 0.365, "the_bulk's_per_fOhm_m2": 0.0568, "over_the_bulk's": 6.44, "over_the_bare_film's": 0.772, "quanta_with_the_chemical_potential_shifted_by_eV": {"-0.2": 3.21, "-0.1": 3.16, "+0.1": 3.48, "+0.2": 2.48}}, "[001]": {"in_quanta_of_2e2_over_h_per_nm_of_width": 2.57, "per_area_of_the_cross_section_per_fOhm_m2": 0.297, "the_bulk's_per_fOhm_m2": 0.0256, "over_the_bulk's": 11.6, "over_the_bare_film's": 1.08, "quanta_with_the_chemical_potential_shifted_by_eV": {"-0.2": 1.07, "-0.1": 1.93, "+0.1": 2.66, "+0.2": 1.92}}}, "density_of_states_at_the_chemical_potential_per_eV_and_atom_of_the_conductor": 0.529, "the_bulk's_density_of_states": 0.0444, "mean_of_the_two_faces'_work_functions_eV": 4.65, "adsorption_energy_eV_per_atom": -1.3}, "PBEsol": {"lengths_scaled_by": 0.9912, "ballistic_conductance_along": {"[010]": {"in_quanta_of_2e2_over_h_per_nm_of_width": 3.78, "per_area_of_the_cross_section_per_fOhm_m2": 0.44, "the_bulk's_per_fOhm_m2": 0.0604, "over_the_bulk's": 7.29, "over_the_bare_film's": 0.907, "quanta_with_the_chemical_potential_shifted_by_eV": {"-0.2": 3.53, "-0.1": 3.34, "+0.1": 3.71, "+0.2": 2.28}}, "[001]": {"in_quanta_of_2e2_over_h_per_nm_of_width": 2.71, "per_area_of_the_cross_section_per_fOhm_m2": 0.316, "the_bulk's_per_fOhm_m2": 0.0272, "over_the_bulk's": 11.6, "over_the_bare_film's": 1.15, "quanta_with_the_chemical_potential_shifted_by_eV": {"-0.2": 1.03, "-0.1": 1.75, "+0.1": 2.8, "+0.2": 1.88}}}, "density_of_states_at_the_chemical_potential_per_eV_and_atom_of_the_conductor": 0.661, "the_bulk's_density_of_states": 0.0478, "mean_of_the_two_faces'_work_functions_eV": 4.62, "adsorption_energy_eV_per_atom": -1.36}, "RPBE": {"lengths_scaled_by": 1.0047, "ballistic_conductance_along": {"[010]": {"in_quanta_of_2e2_over_h_per_nm_of_width": 3.44, "per_area_of_the_cross_section_per_fOhm_m2": 0.396, "the_bulk's_per_fOhm_m2": 0.0584, "over_the_bulk's": 6.79, "over_the_bare_film's": 0.842, "quanta_with_the_chemical_potential_shifted_by_eV": {"-0.2": 3.32, "-0.1": 3.22, "+0.1": 3.51, "+0.2": 2.27}}, "[001]": {"in_quanta_of_2e2_over_h_per_nm_of_width": 2.6, "per_area_of_the_cross_section_per_fOhm_m2": 0.299, "the_bulk's_per_fOhm_m2": 0.0266, "over_the_bulk's": 11.2, "over_the_bare_film's": 1.09, "quanta_with_the_chemical_potential_shifted_by_eV": {"-0.2": 0.957, "-0.1": 1.76, "+0.1": 2.66, "+0.2": 1.77}}}, "density_of_states_at_the_chemical_potential_per_eV_and_atom_of_the_conductor": 0.633, "the_bulk's_density_of_states": 0.0503, "mean_of_the_two_faces'_work_functions_eV": 4.46, "adsorption_energy_eV_per_atom": -1.09}, "PBEsol+SOC": {"lengths_scaled_by": 0.9912, "ballistic_conductance_along": {"[010]": {"in_quanta_of_2e2_over_h_per_nm_of_width": 3.75, "per_area_of_the_cross_section_per_fOhm_m2": 0.437, "the_bulk's_per_fOhm_m2": 0.054, "over_the_bulk's": 8.1, "over_the_bare_film's": 0.921, "quanta_with_the_chemical_potential_shifted_by_eV": {"-0.2": 3.56, "-0.1": 3.35, "+0.1": 3.69, "+0.2": 2.34}}, "[001]": {"in_quanta_of_2e2_over_h_per_nm_of_width": 2.69, "per_area_of_the_cross_section_per_fOhm_m2": 0.314, "the_bulk's_per_fOhm_m2": 0.0248, "over_the_bulk's": 12.7, "over_the_bare_film's": 1.17, "quanta_with_the_chemical_potential_shifted_by_eV": {"-0.2": 1.03, "-0.1": 1.76, "+0.1": 2.75, "+0.2": 1.82}}}, "density_of_states_at_the_chemical_potential_per_eV_and_atom_of_the_conductor": 0.66, "the_bulk's_density_of_states": 0.0472}}, "agreement_on_the_conductance_per_area": {"[010]": {"range_across_methods_as_percent_of_their_mean": 18, "it_is": "above the bulk's in every method"}, "[001]": {"range_across_methods_as_percent_of_their_mean": 6, "it_is": "above the bulk's in every method"}}, "inside_the_film": {"about": "In r²SCAN. The shares of the conductance along [010] weigh each state by its projections on the atoms' spheres, which favour d orbitals.", "layers": 4, "spacings_of_the_top_layers_in_the_bulk_and_here_A": [[1.675, 1.555], [1.675, 1.742], [1.675, 1.552]], "the_cover": {"atoms_per_nm2": 2.6, "height_over_the_conductor's_highest_atom_A": 0.67, "bonds_within_1.25_times_its_shortest_A": {"Nb": [2.03, 2.08, 2.08]}, "percent_of_the_conductance": 0.1}, "percent_of_the_conductance_by_layer_from_the_top": [["Nb2P2", 29.2], ["Nb2P2", 20.2], ["Nb2P2", 20.9], ["Nb2P2", 29.6]]}, "structure_in_r²SCAN": {"repeat_A": [[3.3501, 0.0, 0.0], [0.0, 11.4742, 0.0]], "currents'_directions": {"[010]": [1.0, 0.0, 0.0], "[001]": [0.0, -1.0, 0.0]}, "atoms_A": [["P", -0.02, 1.763, 7.329], ["P", 1.655, 10.171, 7.405], ["Nb", -0.02, 8.353, 7.653], ["Nb", 1.655, 5.899, 7.628], ["P", 1.655, 7.588, 9.331], ["P", -0.02, 4.805, 9.091], ["Nb", 1.655, 2.811, 8.904], ["Nb", -0.02, -0.123, 8.895], ["P", -0.02, 1.857, 10.524], ["P", 1.655, 10.489, 10.74], ["Nb", -0.02, 8.512, 10.98], ["Nb", 1.655, 5.62, 10.945], ["P", 1.655, 7.473, 12.559], ["P", -0.02, 4.423, 12.409], ["Nb", 1.655, 2.609, 12.241], ["Nb", -0.02, 0.159, 12.2], ["H", 1.655, 12.312, 13.23]]}, "run_times": ["r²SCAN relaxation of a bulk crystal, in VASP, 2 runs (4 atoms): 45 to 303 s each on 16 vCPUs (AMD EPYC, Intel Xeon).", "r²SCAN bands of a bulk crystal, in VASP (4 atoms): 7,764 s on 32 vCPUs (AMD EPYC).", "PBEsol relaxation of a bulk crystal, in VASP, 2 runs (4 atoms): 20 to 93 s each on 16 vCPUs (AMD EPYC).", "PBEsol bands of a bulk crystal, in VASP (4 atoms): 2,304 s on 32 vCPUs (AMD EPYC).", "RPBE relaxation of a bulk crystal, in VASP, 2 runs (4 atoms): 23 to 115 s each on 16 vCPUs (AMD EPYC).", "RPBE bands of a bulk crystal, in VASP (4 atoms): 3,705 s on 32 vCPUs (AMD EPYC).", "PBEsol bands with spin–orbit coupling of a bulk crystal, in VASP (4 atoms): 16,345 s on 32 vCPUs (Intel Xeon).", "PBEsol relaxation of a film, in VASP, 9 runs (16 to 17 atoms): 75 to 2,143 s each on 32 vCPUs (AMD EPYC, Intel Xeon).", "r²SCAN relaxation of a film, in VASP, 2 runs (16 to 17 atoms): 709 to 816 s each on 32 vCPUs (AMD EPYC, Intel Xeon).", "r²SCAN single point of a film, in VASP, 5 runs (16 to 17 atoms): 225 to 633 s each on 32 vCPUs (AMD EPYC, Intel Xeon).", "r²SCAN bands of a film, in VASP, 2 runs (16 to 17 atoms): 1,245 to 1,806 s each on 32 vCPUs (AMD EPYC, Intel Xeon).", "r²SCAN single point of a bulk crystal, in VASP (4 atoms): 216 s on 16 vCPUs (Intel Xeon).", "PBEsol bands of a film, in VASP (16 atoms): 1,101 s on 16 vCPUs (AMD EPYC).", "PBEsol single point of a bulk crystal, in VASP (4 atoms): 53 s on 16 vCPUs (Intel Xeon).", "RPBE bands of a film, in VASP, 2 runs (16 to 17 atoms): 464 to 759 s each on 32 vCPUs (AMD EPYC, Intel Xeon).", "RPBE single point of a bulk crystal, in VASP (4 atoms): 102 s on 16 vCPUs (AMD EPYC).", "PBEsol bands with spin–orbit coupling of a film, in VASP (16 atoms): 4,881 s on 16 vCPUs (Intel Xeon).", "PBEsol relaxation of a film, in VASP, which ended unfinished (17 atoms): 3,479 s on 32 vCPUs (AMD EPYC).", "r²SCAN relaxation of a molecule, in VASP, 2 runs (2 atoms): 26 to 31 s each on 16 vCPUs (AMD EPYC).", "r²SCAN single point of a molecule, in VASP (2 atoms): 12 s on 16 vCPUs (AMD EPYC).", "PBEsol bands of a film, in VASP (17 atoms): 702 s on 32 vCPUs (AMD EPYC).", "PBEsol single point of a film, in VASP (16 atoms): 518 s on 16 vCPUs (AMD EPYC).", "PBEsol relaxation of a molecule, in VASP, 2 runs (2 atoms): 6 to 11 s each on 16 vCPUs (AMD EPYC, Intel Xeon).", "PBEsol single point of a molecule, in VASP (2 atoms): 7 s on 16 vCPUs (AMD EPYC).", "RPBE single point of a film, in VASP (16 atoms): 167 s on 32 vCPUs (AMD EPYC).", "RPBE relaxation of a molecule, in VASP, 2 runs (2 atoms): 6 to 25 s each on 16 vCPUs (AMD EPYC).", "RPBE single point of a molecule, in VASP (2 atoms): 8 s on 16 vCPUs (AMD EPYC).", "PBEsol bands with spin–orbit coupling of a film, in VASP (17 atoms): 2,753 s on 32 vCPUs (AMD EPYC)."]}